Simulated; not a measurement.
{"guest": "W", "face": "NiSi(010)", "about": "W in place of Ni, from the face inwards. That bears on whether it gathers at the face of a growing film of NiSi, or is buried in it. The face was cut from the crystal with a = 5.16, b = 3.36, c = 5.60 Å, with Ni and Si outermost.", "method": "Plane-wave PAW DFT in VASP 6.6.1, with its usual datasets at 450 eV. rev-vdW-DF2 made the structures, from the proposals of the learned potential PET-MAD. RPBE, BEEF-vdW and r²SCAN+rVV10 are single points on those, with all lengths scaled to each one's own lattice. The face is an ideal one, in a small cell with no other defect, and energies are electronic unless they say otherwise. The slab is Ni28Si28, 10.0 Å thick with its lowest 16 atoms held, in a cell of 0.58 nm² by 23.6 Å. Its k-mesh is 3×3 for structures and 5×5 for energies, which are extrapolated from a Gaussian smearing of 0.2 eV, and have a dipole correction. The slab's runs have no spin, and each state was tested for a magnet from one start in rev-vdW-DF2. Against rev-vdW-DF2's, lengths are +1.0% in RPBE, +0.5% in BEEF-vdW, -0.8% in r²SCAN+rVV10. The guest is counted from solid W, and the atom that it replaces from ferromagnetic solid Ni, which needn't be in equilibrium with this compound.", "search": "One Ni atom was replaced in each of 4 of its planes. At each site, PET-MAD relaxed 32 starts up to 1.5 Å off the site, and DFT the lowest one or two that stayed within 2.4 Å of it and left the other atoms on theirs. Any structure in which whole planes of the film had slid was set aside, even if lower, since these values are for the unfaulted film. The guest may be lower between the atoms, on top of the face, or where a neighbour has filled the site, none of which is sought here, and nor is any barrier.", "known_errors": ["Our check against measurements, mostly quoted ones, had only lone atoms in pure metals, with no halogen and only two on a lattice site. It added the interstitials' zero-point energies. For the deepest H's energy against the enthalpy of solution in the bulk, in 14 cases (H), rev-vdW-DF2 was off by a mean 0.11 eV (24% of their mean size), and by 21% in the changes between them, which met our mark. The first figure is 42% in RPBE, 52% in BEEF-vdW and 23% in r²SCAN+rVV10. For the face's state against the deepest, beside the enthalpy of segregation, in 15 cases (C, S, Si and H), rev-vdW-DF2 was off by a mean 0.29 eV (23% of their mean size), and by 56% in the changes between them, which missed our mark. The first figure is 25% in RPBE, 25% in BEEF-vdW and 30% in r²SCAN+rVV10. Those on a lattice site were off by 0.70 eV (50%) and 0.75 eV (79%), against measurements that we had marked beforehand as weak.", "In random samples, the differences between a case's states and tops moved by a mean 0.01 eV (1% of their mean size) and at most 0.10 eV, in 174 cases, with two more k-points each way in rev-vdW-DF2. Lone atoms' formation energies then moved by a mean 0.01 eV (1% of their mean size) and at most 0.14 eV, in 171 cases. The Bader charges' grid wasn't tested.", "Our DFT code, a second code with its own datasets, differed on the energies between states and tops by a mean 0.02 eV (1% of their mean size) and at most 0.14 eV, in 122 cases, and in r²SCAN+rVV10 by a mean 0.02 eV (1% of their mean size) and at most 0.15 eV, in 122 cases. It didn't repeat the formation energies.", "On lattice sites, a larger slab moved those differences in rev-vdW-DF2 by a mean 0.11 eV (13% of their mean size) and at most 0.53 eV, in 18 cases, and the formation energies by a mean 0.09 eV (5% of their mean size) and at most 0.59 eV, in 20 cases.", "Between the atoms, a larger slab moved those differences in rev-vdW-DF2 by a mean 0.08 eV (4% of their mean size) and at most 0.37 eV, in 9 cases, and the formation energies by a mean 0.05 eV (4% of their mean size) and at most 0.20 eV, in 9 cases.", "With three times the starts, on the same potential, 1 of 119 states and 1 of 15 tops were new or over 0.05 eV lower."], "sites": [{"site_under_the_outermost_atoms_Å": 0.1, "the_guest_lies": "in the site", "formation_energy_eV": {"rev-vdW-DF2": 2.11, "RPBE": 2.05, "BEEF-vdW": 2.07, "r²SCAN+rVV10": 2.08, "range": "0.06 eV, 3% of their mean size", "signs": "agree"}, "energy_over_that_at_5.0_Å_eV": {"rev-vdW-DF2": -0.08, "RPBE": -0.01, "BEEF-vdW": -0.01, "r²SCAN+rVV10": -0.25, "range": "0.24 eV, of values near zero", "signs": "too near zero to tell"}, "in_rev-vdW-DF2": {"move_off_the_site_Å": 0.49, "height_over_the_clean_face's_outermost_atoms_Å": 0.24, "nearest_neighbours_Å": {"Si": [2.4, 2.44, 2.49, 2.54], "Ni": [2.7, 2.71]}, "bader_charge_e": 0.12, "largest_move_of_a_film_atom_Å": 0.31, "it_and_its_neighbours_Å": "W 0.00 0.00 0.24; Si 0.46 2.35 0.06; Si -1.19 -0.87 -1.70; Si 1.32 -2.10 0.05; Si 1.85 -0.17 -1.49; Ni -1.13 1.43 -1.75; Ni -0.93 -2.52 -0.10"}}, {"site_under_the_outermost_atoms_Å": 1.6, "the_guest_lies": "in the site", "formation_energy_eV": {"rev-vdW-DF2": 1.61, "RPBE": 1.49, "BEEF-vdW": 1.48, "r²SCAN+rVV10": 1.64, "range": "0.16 eV, 10% of their mean size", "signs": "agree"}, "energy_over_that_at_5.0_Å_eV": {"rev-vdW-DF2": -0.59, "RPBE": -0.56, "BEEF-vdW": -0.61, "r²SCAN+rVV10": -0.69, "range": "0.13 eV, 21% of their mean size", "signs": "agree"}, "in_rev-vdW-DF2": {"move_off_the_site_Å": 0.49, "height_over_the_clean_face's_outermost_atoms_Å": -1.23, "nearest_neighbours_Å": {"Si": [2.45, 2.45, 2.56, 2.57, 2.58, 2.64], "Ni": [2.58, 2.68, 2.89, 2.92]}, "bader_charge_e": 0.18, "largest_move_of_a_film_atom_Å": 0.71, "it_and_its_neighbours_Å": "W 0.00 0.00 -1.23; Si -2.38 -0.41 -1.60; Si 0.43 -2.02 0.11; Si 0.67 1.29 -3.33; Si 1.19 1.60 0.39; Si 2.26 -1.18 -1.58; Ni -1.88 1.19 0.09; Si 0.27 -1.75 -3.18; Ni 2.35 1.19 -1.70; Ni -1.60 1.12 -3.35; Ni -1.28 -2.60 -1.54"}}, {"site_under_the_outermost_atoms_Å": 3.3, "the_guest_lies": "in the site", "formation_energy_eV": {"rev-vdW-DF2": 2.05, "RPBE": 1.92, "BEEF-vdW": 1.95, "r²SCAN+rVV10": 2.17, "range": "0.25 eV, 12% of their mean size", "signs": "agree"}, "energy_over_that_at_5.0_Å_eV": {"rev-vdW-DF2": -0.14, "RPBE": -0.14, "BEEF-vdW": -0.13, "r²SCAN+rVV10": -0.15, "range": "0.02 eV, 14% of their mean size", "signs": "agree"}, "in_rev-vdW-DF2": {"move_off_the_site_Å": 0.22, "height_over_the_clean_face's_outermost_atoms_Å": -3.23, "nearest_neighbours_Å": {"Si": [2.39, 2.46, 2.47, 2.48, 2.49, 2.52], "Ni": [2.69, 2.7, 2.72, 2.85]}, "bader_charge_e": 0.05, "largest_move_of_a_film_atom_Å": 0.24, "it_and_its_neighbours_Å": "W 0.00 0.00 -3.23; Si 2.36 0.38 -3.25; Si -0.78 -1.48 -5.04; Si -0.82 -1.50 -1.45; Si -0.36 1.85 -1.61; Si -0.38 1.78 -4.93; Si -2.30 1.04 -3.25; Ni 1.57 -1.22 -5.04; Ni 1.60 -1.27 -1.47; Ni -2.37 -1.33 -3.28; Ni 1.23 2.57 -3.29"}}, {"site_under_the_outermost_atoms_Å": 5.0, "the_guest_lies": "in the site", "formation_energy_eV": {"rev-vdW-DF2": 2.19, "RPBE": 2.05, "BEEF-vdW": 2.08, "r²SCAN+rVV10": 2.33, "range": "0.28 eV, 13% of their mean size", "signs": "agree"}, "in_rev-vdW-DF2": {"move_off_the_site_Å": 0.19, "height_over_the_clean_face's_outermost_atoms_Å": -4.9, "nearest_neighbours_Å": {"Si": [2.38, 2.47, 2.47, 2.47, 2.5, 2.5], "Ni": [2.68, 2.69, 2.7, 2.84]}, "bader_charge_e": 0.03, "largest_move_of_a_film_atom_Å": 0.23, "it_and_its_neighbours_Å": "W 0.00 0.00 -4.90; Si -2.35 -0.40 -4.93; Si 0.74 1.49 -6.72; Si 0.78 1.51 -3.11; Si 0.34 -1.81 -3.25; Si 0.33 -1.76 -6.63; Si 2.27 -1.03 -4.93; Ni -1.60 1.25 -3.16; Ni -1.60 1.22 -6.68; Ni 2.34 1.35 -4.93; Ni -1.25 -2.55 -4.93"}}], "run_times": ["rev-vdW-DF2 single points on a crystal at several volumes in VASP, 3 runs (1 to 8 atoms): 356 to 1,259 s each on 16 vCPUs (AMD EPYC).", "RPBE single points on a crystal at several volumes in VASP, 3 runs (1 to 8 atoms): 21 to 200 s each on 16 vCPUs (AMD EPYC).", "BEEF-vdW single points on a crystal at several volumes in VASP, 3 runs (1 to 8 atoms): 228 to 592 s each on 16 vCPUs (AMD EPYC, Intel Xeon).", "r²SCAN+rVV10 single points on a crystal at several volumes in VASP, 3 runs (1 to 8 atoms): 94 to 719 s each on 16 vCPUs (AMD EPYC).", "a search with the learned potential PET-MAD, 5 runs (56 atoms): 50 to 76 s each on 16 vCPUs (AMD EPYC, Intel Xeon).", "rev-vdW-DF2 relaxation of a slab in VASP, with the learned potential PET-MAD choosing the steps, 7 runs (56 atoms): 355 to 1,171 s each on 16 vCPUs (AMD EPYC, Intel Xeon).", "rev-vdW-DF2 single point on a slab in VASP, with Bader's charges by critic2, 5 runs (56 atoms): 389 to 709 s each on 16 vCPUs (AMD EPYC).", "RPBE, BEEF-vdW and r²SCAN+rVV10 single points on a slab in VASP, 5 runs (56 atoms): 1,754 to 2,797 s each on 16 vCPUs (AMD EPYC).", "rev-vdW-DF2 test for spin in VASP, 5 runs (56 atoms): 1,271 to 4,165 s each on 16 vCPUs (AMD EPYC)."]}